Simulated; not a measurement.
{"title": "Selective deposition: binding and first reactions of Mo(cht)(CO)₃ [tricarbonyl(cycloheptatriene)molybdenum] on Si(100)-(2×1), with one H on each dimer atom", "notation": "A star marks what is bound to the surface. ·H marks a molecule or ligand that has taken up a hydrogen. cht is cycloheptatriene and CO is carbonyl.", "series": [{"series": "Selective deposition: Mo(cht)(CO)₃ [tricarbonyl(cycloheptatriene)molybdenum] on each surface", "what_changes": "the surface"}, {"series": "Selective deposition: each precursor on Si(100)-(2×1), with one H on each dimer atom", "what_changes": "the precursor"}], "method": {"slab": "The slab was cut from the bulk crystal, with 7 atomic layers and an H-capped back. The lowest 2 layers and their H are held. For this record DFT relaxed all but the 32 held atoms of the slab's 80 (Si₅₆H₂₄), in a periodic cell of 10.87 by 10.87 Å at 90° (1.18 nm²) that is 32.5 Å high.", "dft": "Plane-wave PAW DFT, with a cutoff of 540 eV (around which the plane waves fade out), a 2×2 mesh of k-points shifted from Γ by 0.5 and 0.5 of a step, Gaussian smearing of 0.01 eV and a dipole correction. Each gas is one molecule in a box, at the same cutoff. Structures were converged on r²SCAN+rVV10's own forces, to 0.03 eV/Å unless a doubt says otherwise, by our optimiser, in which a learned potential only chooses the next point. Each energy is then a single point with a search for lower electronic states, magnetic ones included. The values in HSE06-D3(BJ), optB88-vdW, rev-vdW-DF2 and ωB97M-V are such single points on r²SCAN+rVV10's structures, and not those methods' own minima or saddles. ωB97M-V was run only where r²SCAN+rVV10 gives the slab a gap of over 1.2 eV in all the states concerned.", "search_for_poses": "Poses of the whole molecule were proposed by the learned potential PET-MAD-S 1.6.0 and another learned potential, from 240 starts and by brief heating. DFT relaxed 6 of the lowest. The bound state is the lowest that stayed whole, of those and of the reactions' own starts, and a lower one may exist.", "search_for_reactions": "The sorts of reaction were chosen by rule, from the molecule's groups and the face's sites. Each was searched with the potential PET-MAD (PET-MAD-S 1.6, learned from r²SCAN without spin), with D3(BJ) added, from many docked starts at a few sites of each kind and from the lowest poses, by climbing from half-made bonds and by driving them. A second search with a learned potential proposed further paths. DFT followed the likeliest paths of the likeliest sorts, going by their tops and by how firmly their products are held. A product is its own path's, and a lower one may lie at another site. A saddle has a negative curvature in DFT, and was followed down on both sides. No barrier was searched for between the gas, the bound state and a path's own start. A lower path, or another reaction altogether, may exist.", "warnings": "The optimiser's points go through the program's interface for dynamics, which can warn of a trajectory's energy whenever the search jumps to an unrelated structure. A real change of electronic state at a given structure shows against its single point, and is then listed as a doubt.", "states": "All of these are r²SCAN+rVV10's, unless a key names another method. An atom's number is its place in the cell, and a bonded neighbour is any atom within about 1.3 times the sum of the covalent radii, which at a saddle can be a mere contact. Energies count from the surface before the step, with any arriving gas far away. An imaginary wavenumber is from DFT's curvature along a direction that the optimiser's model gave, so its size is a lower limit. Bader's charges are left out where their basins were doubtful, and on a slab with covalent bonds between like atoms, where their signs can mislead. Löwdin's are on another scale, and are too positive by the electrons that their orbitals miss, as their mean shows. A slab's gap and edges are those of the whole thin slab at its k-points, surface states and underside included, so they aren't the material's own. Those points omit Γ, so they can overstate even the slab's gap, and serve only to compare states. Where a molecule has no bound empty level, its LUMO is a state of its box. The dipole is the whole cell's, and is positive where its positive end is on top. Lists of vibrations hold the other atoms still, and so can give a smaller imaginary one. Positions are those of the molecule and the atoms that hold it, with the vacuum along +z."}, "known_errors": ["This method's transition states missed our check against measurements: r²SCAN+rVV10 put 18 of 19, mostly of small molecules on silicon and metals, lower against the gas than experiments do, and was off by 0.38 eV on average (76% of their mean size, or 3.7 decades in a rate at 250 °C), and rev-vdW-DF2 by 0.30 eV (59%). A second check judged r²SCAN+rVV10's mean errors by pass marks that we fixed beforehand. Its measurements are mostly of small molecules, and its desorptions mostly of weakly bound ones, near 200 K. The 55 free-energy barriers to desorption from metals were 22% off, mostly too high, which passes, but is no better than guessing one value for all (rev-vdW-DF2 was 30% off, mostly too low, and misses). Without Au and Ag r²SCAN+rVV10's error is 32%, which would miss. The 31 on bare oxides and graphite were 18% off, which passes (rev-vdW-DF2 was 29% off, and misses). The 20 prefactors of desorption were 1.5 decades off, mostly too high, which only just passes, but is no better than guessing one value for all. The 16 free-energy barriers to a first reaction on metals were 26% off, mostly too low, which misses (rev-vdW-DF2 was 26% off, mostly too low, and misses). The 14 free-energy barriers to a layer's decomposition on metals were 51% off, mostly too high, which misses, and is no better than guessing one value for all (rev-vdW-DF2 was 50% off, and misses). The worst was four times too high, in a perfect layer that left its fragments no free site, and 3 more layers gave no value. The 10 chances that a precursor reacts at a collision were 4.2 decades off, too high in 8, which misses, and is no better than guessing one value for all (rev-vdW-DF2 was 4.0 decades off, too high in 8, and misses). About half of those references are our estimates from the dose that saturates a face, whereas the calculation is for its best site. The 12 chances that H₂ or CH₄ reacts at a collision with a metal were 1.6 decades off, too high in 12, which passes (rev-vdW-DF2 was 1.0 decades off, too high in 10, and passes). The 43 full layers' densities were 27% off, which misses. On metals the outcome was right for 42 of 43 molecules that react on heating, and 18 of 27 that leave whole, which misses. Another 5 of its slowest cases hadn't ended. No rate was checked for a precursor of Mo, Ru or Hf, on a native oxide, or for any precursor on a layer.", "In r²SCAN+rVV10, 39 bound states moved by 0.02 eV on average (1% of the binding), and by 0.2 eV at most. The tops of 34 fastest reactions moved by 0.11 eV (11% of the barrier): four were lower by 0.1 to 0.5 eV, and three were higher, the worst by 0.8 and 1.2 eV. Once a slower reaction's top fell by 0.5 eV, which made it the fastest. Both searches share their potentials and their rules for sites, so they can miss the same path.", "Outside the rates, energies are electronic ones, extrapolated to no smearing, with no zero-point, thermal or entropy terms and no spin–orbit coupling. They hold for this slab and coverage, and the slab's size wasn't varied for this case.", "The face is one ideal slab, without steps, defects or impurities other than any that its description names, and it carries one such molecule in each cell.", "These are calculated steps on ideal slabs, and no forecast of whether or where a film grows, even where the methods agree. A rule that we built on such steps called 22 of 50 published cases of selective deposition rightly (44%), where always saying “no selectivity” gets 25.", "Our H-terminated Si(100) is taken to keep all its H, but a dimer's loss of H₂ costs only 2.2 eV on average in r²SCAN+rVV10. So a hot face has some bare dimers, whose reactions are left out, and can outweigh those that are given."], "doubts": ["This is the flat monohydride, whereas a wafer that was last cleaned in HF is rougher and richer in H.", "The loss of its triene wasn't among the sorts that were searched, and might be faster than any that is given."], "binding": {"value": {"quantity": "adsorption energy, which is negative where it binds. With its sign turned it's the barrier to desorption, if none lies in the way of adsorption", "eV": {"r²SCAN+rVV10": -0.55, "HSE06-D3(BJ)": -0.68, "optB88-vdW": -0.71, "rev-vdW-DF2": -0.52, "ωB97M-V": -0.66}, "agreement": "The slab's 5 methods with dispersion agree on the sign, and span 0.19 eV, or 35% of r²SCAN+rVV10's value."}, "relaxed_poses_above_the_lowest_in_r²SCAN+rVV10_eV": "0.00, 0.00, 0.01, 0.01, 0.02, 0.05. These are the relaxations' own energies, before any search for a lower magnetic state.", "held_by": "no bond or hydrogen bond, going by distances", "shortest_distances_Å": {"its O to the face's Si": 3.36}, "states": {"the surface alone": {"bonded_neighbours_Å": {"Si45": "Si38 2.35, Si53 2.36, Si54 2.36, Si33 2.38", "H80": "Si56 1.49"}, "loewdin_charges_e": {"Si45": 0.02, "H80": -0.04, "mean of all atoms": 0.04}, "gap_eV": {"r²SCAN+rVV10": 1.69, "HSE06-D3(BJ)": 2.12}, "band_edges_from_the_vacuum_eV": {"r²SCAN+rVV10": {"highest_filled": -5.24, "lowest_empty": -3.56}, "HSE06-D3(BJ)": {"highest_filled": -5.49, "lowest_empty": -3.37}}, "dipole_e_Å": 0.04}, "the free molecule": {"bonded_neighbours_Å": {"Mo81": "9 C at 1.97 to 2.45", "O100": "C99 1.15"}, "loewdin_charges_e": {"Mo81": 0.5, "O100": -0.21, "mean of all atoms": 0.05}, "homo_lumo_gap_eV": {"r²SCAN+rVV10": 2.43, "HSE06-D3(BJ)": 3.2}}, "the bound molecule": {"bonded_neighbours_Å": {"Si45": "Si38 2.35, Si53 2.35, Si54 2.36, Si33 2.38", "H80": "Si56 1.49", "Mo81": "9 C at 1.96 to 2.46", "O100": "C99 1.16"}, "loewdin_charges_e": {"Si45": 0.04, "H80": -0.07, "Mo81": 0.5, "O100": -0.23, "mean of all atoms": 0.04}, "gap_eV": {"r²SCAN+rVV10": 1.68, "HSE06-D3(BJ)": 2.11}, "dipole_e_Å": 0.34}}, "vibrations": {"method": "r²SCAN+rVV10, harmonic, with imaginary wavenumbers written as negative", "moving_atoms": "C10H8MoO3", "zero_point_energy_less_the_reactants_eV": 0.01, "wavenumbers_per_cm": [3174, 3168, 3161, 3159, 3143, 3124, 3094, 2983, 2026, 1972, 1938, 1563, 1543, 1494, 1469, 1464, 1424, 1377, 1332, 1255, 1247, 1226, 1199, 1091, 1013, 994, 973, 956, 941, 935, 891, 888, 842, 801, 787, 710, 628, 606, 597, 566, 514, 506, 504, 474, 463, 454, 445, 428, 426, 372, 285, 252, 241, 164, 125, 108, 90, 81, 72, 67, 50, 43, 28, 21, 14, 12]}, "positions_Å": "Si33 0.00 5.44 12.50; Si38 -2.71 8.15 12.23; Si45 -1.43 6.88 13.74; Si53 -3.24 5.96 14.93; Si54 -0.51 8.67 14.95; Si56 0.52 2.20 14.93; H80 0.16 2.55 16.33; Mo81 -0.91 4.01 19.07; C82 -1.74 1.29 19.95; C83 -1.48 2.44 20.88; C84 -2.26 3.58 20.95; C85 -3.11 4.11 19.92; C86 -3.20 3.70 18.59; C87 -2.46 2.66 17.93; C88 -1.63 1.74 18.52; H89 -1.00 0.51 20.14; H90 -2.73 0.85 20.15; H91 -0.78 2.29 21.70; H92 -2.13 4.22 21.82; H93 -3.68 4.99 20.18; H94 -3.83 4.31 17.95; H95 -2.47 2.71 16.84; H96 -1.02 1.13 17.85; C97 -0.29 5.68 19.92; O98 0.08 6.68 20.37; C99 -0.40 4.93 17.41; O100 -0.04 5.50 16.47; C101 0.93 3.28 19.12; O102 1.98 2.81 19.14"}, "reactions": [{"sort": "loss of its CO to the gas", "equation": "Mo(cht)(CO)₃ → Mo(cht)(CO)₂* + CO", "reacting_bonds": {"where_the_path's_search_began": "at a SiH bonded to three Si", "bonds_to_break": ["Mo81–C97"], "pairs_that_the_search_drew_together": ["Mo81–H80", "Mo81–Si56"], "bonds_free_to_break_or_stay": ["Si56–H80"]}, "outcome": "Two saddles were found on the path.", "values": [{"quantity": "barrier, from the bound molecule to the highest saddle", "eV": {"r²SCAN+rVV10": 1.62, "HSE06-D3(BJ)": 1.61, "optB88-vdW": 1.53, "rev-vdW-DF2": 1.56, "ωB97M-V": 1.66}, "agreement": "The slab's 5 methods with dispersion span 0.13 eV, or 8% of r²SCAN+rVV10's value."}, {"quantity": "energy of the highest saddle, from the reactants apart", "eV": {"r²SCAN+rVV10": 1.07, "HSE06-D3(BJ)": 0.93, "optB88-vdW": 0.82, "rev-vdW-DF2": 1.05, "ωB97M-V": 1.0}, "agreement": "The slab's 5 methods with dispersion agree on the sign, and span 0.25 eV, or 23% of r²SCAN+rVV10's value."}, {"quantity": "reaction energy with all the products on the surface, from the reactants apart", "eV": {"r²SCAN+rVV10": 0.53, "HSE06-D3(BJ)": 0.22, "optB88-vdW": 0.38, "rev-vdW-DF2": 0.57, "ωB97M-V": 0.1}, "agreement": "The slab's 5 methods with dispersion agree on the sign, and span 0.47 eV, or 89% of r²SCAN+rVV10's value."}, {"quantity": "reaction energy with the by-product in the gas, from the reactants apart", "eV": {"r²SCAN+rVV10": 0.64, "HSE06-D3(BJ)": 0.36, "optB88-vdW": 0.54, "rev-vdW-DF2": 0.67, "ωB97M-V": 0.22}, "agreement": "The slab's 5 methods with dispersion agree on the sign, and span 0.45 eV, or 70% of r²SCAN+rVV10's value."}, {"quantity": "desorption energy of the by-product, which includes the surface's relaxation afterwards, with no barrier searched for", "eV": {"r²SCAN+rVV10": 0.11, "HSE06-D3(BJ)": 0.14, "optB88-vdW": 0.16, "rev-vdW-DF2": 0.11, "ωB97M-V": 0.12}, "agreement": "The slab's 5 methods with dispersion agree on the sign, and span 0.05 eV, or 45% of r²SCAN+rVV10's value."}], "states": [{"state": "the path's start", "is": "a minimum", "energy_eV": -0.55, "lengths_Å": {"Mo81–C97": 1.97, "Mo81–H80": 3.17, "Mo81–Si56": 4.62, "Si56–H80": 1.49}, "bonded_neighbours_Å": {"Si56": "H80 1.49, Si47 2.35, Si48 2.35, Si51 2.40", "H80": "Si56 1.49", "Mo81": "9 C at 1.97 to 2.49", "C97": "O98 1.16, Mo81 1.97"}, "loewdin_charges_e": {"Si56": 0.14, "H80": -0.07, "Mo81": 0.5, "C97": 0.22, "mean of all atoms": 0.04}, "gap_eV": {"r²SCAN+rVV10": 1.68, "HSE06-D3(BJ)": 2.11}, "dipole_e_Å": 0.39}, {"state": "saddle 1", "is": "a saddle", "energy_eV": 1.07, "lengths_Å": {"Mo81–C97": 2.15, "Mo81–H80": 2.12, "Mo81–Si56": 3.57, "Si56–H80": 1.54}, "imaginary_wavenumber_per_cm": 132, "bonded_neighbours_Å": {"Si56": "H80 1.54, Si48 2.36, Si47 2.36, Si51 2.40", "H80": "Si56 1.54, Mo81 2.12", "Mo81": "C101 1.92, C99 1.93, C97 2.15, C87 2.21, C88 2.25, C84 2.58, C83 2.59, H80 2.12", "C97": "O98 1.14, Mo81 2.15"}, "loewdin_charges_e": {"Si56": 0.17, "H80": -0.11, "Mo81": 0.55, "C97": 0.18, "mean of all atoms": 0.04}, "gap_eV": {"r²SCAN+rVV10": 1.29, "HSE06-D3(BJ)": 1.76}, "dipole_e_Å": 0.19, "other_bonds_since_the_reactants": "Mo81–C85 and Mo81–C86 parted"}, {"state": "intermediate 1", "is": "a minimum", "energy_eV": 0.0, "lengths_Å": {"Mo81–C97": 2.04, "Mo81–H80": 1.74, "Mo81–Si56": 2.68, "Si56–H80": 1.75}, "other_bonds_since_the_reactants": "Mo81–C85 and Mo81–C86 parted"}, {"state": "saddle 2", "is": "a saddle", "energy_eV": 0.98, "lengths_Å": {"Mo81–C97": 2.78, "Mo81–H80": 1.76, "Mo81–Si56": 2.68, "Si56–H80": 1.69}, "imaginary_wavenumber_per_cm": 179, "bonded_neighbours_Å": {"Si56": "H80 1.69, Si47 2.39, Si48 2.40, Si51 2.43, Mo81 2.68", "H80": "Si56 1.69, Mo81 1.76", "Mo81": "H80 1.76, C101 1.91, C99 1.94, C88 2.31, C87 2.31, C84 2.58, C83 2.61, Si56 2.68", "C97": "O98 1.13"}, "loewdin_charges_e": {"Si56": 0.15, "H80": -0.07, "Mo81": 0.51, "C97": 0.22, "mean of all atoms": 0.04}, "gap_eV": {"r²SCAN+rVV10": 1.63, "HSE06-D3(BJ)": 2.06}, "dipole_e_Å": 0.61, "other_bonds_since_the_reactants": "Mo81–C85 parted"}, {"state": "the path's end", "is": "a minimum", "energy_eV": 0.53, "lengths_Å": {"Mo81–C97": 4.19, "Mo81–H80": 1.77, "Mo81–Si56": 2.68, "Si56–H80": 1.71}, "bonded_neighbours_Å": {"Si56": "H80 1.71, Si47 2.39, Si48 2.41, Si51 2.43, Mo81 2.68", "H80": "Si56 1.71, Mo81 1.77", "Mo81": "H80 1.77, 8 C at 1.95 to 2.58, Si56 2.68", "C97": "O98 1.13"}, "loewdin_charges_e": {"Si56": 0.14, "H80": -0.07, "Mo81": 0.53, "C97": 0.25, "mean of all atoms": 0.04}, "gap_eV": {"r²SCAN+rVV10": 1.65, "HSE06-D3(BJ)": 2.08}, "dipole_e_Å": 0.64}, {"state": "the surface after the step", "is": "a minimum", "lengths_Å": {"Mo81–H80": 1.77, "Mo81–Si56": 2.69, "Si56–H80": 1.69}, "bonded_neighbours_Å": {"Si56": "H80 1.69, Si47 2.39, Si48 2.40, Si51 2.43, Mo81 2.69", "H80": "Si56 1.69, Mo81 1.77", "Mo81": "H80 1.77, 8 C at 1.94 to 2.58, Si56 2.69"}, "loewdin_charges_e": {"Si56": 0.14, "H80": -0.07, "Mo81": 0.53, "mean of all atoms": 0.04}, "gap_eV": {"r²SCAN+rVV10": 1.65, "HSE06-D3(BJ)": 2.08}, "band_edges_from_the_vacuum_eV": {"r²SCAN+rVV10": {"highest_filled": -4.29, "lowest_empty": -2.64}, "HSE06-D3(BJ)": {"highest_filled": -4.54, "lowest_empty": -2.46}}, "dipole_e_Å": 0.64}, {"state": "the leaving gas", "is": "a molecule of CO", "bonded_neighbours_Å": {"C97": "O98 1.13"}, "loewdin_charges_e": {"C97": 0.27, "mean of all atoms": 0.09}, "homo_lumo_gap_eV": {"r²SCAN+rVV10": 7.82, "HSE06-D3(BJ)": 9.19}}], "vibrations_at_its_top": {"method": "r²SCAN+rVV10, harmonic, with imaginary wavenumbers written as negative", "moving_atoms": "C10H9MoO3", "zero_point_energy_less_the_reactants_eV": -0.07, "wavenumbers_per_cm": [3160, 3146, 3143, 3133, 3128, 3124, 3096, 2984, 2046, 1952, 1911, 1822, 1614, 1569, 1465, 1445, 1417, 1403, 1354, 1304, 1235, 1223, 1198, 1165, 1049, 1025, 987, 979, 973, 930, 921, 892, 862, 850, 795, 741, 704, 655, 625, 593, 576, 565, 546, 529, 513, 492, 479, 443, 425, 400, 363, 341, 318, 257, 221, 177, 113, 107, 96, 92, 83, 74, 63, 54, 47, 28, 21, 9, -209]}, "positions_Å": {"saddle 1": "Si47 -1.28 1.29 13.72; Si48 1.44 4.01 13.77; Si51 2.24 0.47 14.92; Si56 0.54 2.17 14.94; H80 0.09 2.44 16.38; Mo81 0.27 3.25 18.33; C82 -2.49 4.20 18.96; C83 -2.29 2.97 18.11; C84 -1.84 1.80 18.64; C85 -1.50 1.59 20.05; C86 -0.87 2.51 20.81; C87 -0.41 3.82 20.36; C88 -1.12 4.64 19.43; H89 -2.96 4.99 18.36; H90 -3.16 3.98 19.80; H91 -2.55 3.01 17.06; H92 -1.82 0.92 18.00; H93 -1.67 0.60 20.45; H94 -0.57 2.21 21.81; H95 0.30 4.31 21.02; H96 -0.92 5.71 19.45; C97 1.59 1.57 18.55; O98 2.49 0.90 18.78; C99 1.98 4.06 18.74; O100 2.99 4.54 19.03; C101 0.09 4.78 17.18; O102 0.03 5.69 16.46", "the surface after the step": "Si47 -1.24 1.31 13.70; Si48 1.43 3.98 13.79; Si51 2.19 0.49 14.96; Si56 0.48 2.21 15.09; H80 -0.64 1.85 16.31; Mo81 -0.08 2.89 17.63; C82 -2.10 4.29 19.30; C83 -2.55 3.33 18.23; C84 -2.26 1.99 18.20; C85 -1.25 1.26 18.90; C86 -0.20 1.77 19.69; C87 0.14 3.14 19.89; C88 -0.59 4.25 19.44; H89 -2.39 5.30 19.01; H90 -2.60 4.07 20.26; H91 -3.27 3.69 17.51; H92 -2.80 1.41 17.46; H93 -1.25 0.19 18.74; H94 0.51 1.04 20.07; H95 1.12 3.32 20.32; H96 -0.09 5.20 19.54; C99 1.85 2.68 17.60; O100 3.00 2.54 17.65; C101 0.07 4.66 16.81; O102 0.14 5.75 16.42"}}, {"sort": "addition of the face's Si–H to its cht ligand and its Mo", "equation": "Si–H* + Mo(cht)(CO)₃ → Si–Mo(CO)₃(cht·H)*", "reacting_bonds": {"where_the_path's_search_began": "at a SiH bonded to three Si, with that group's own hydrogen", "bonds_to_form": ["H78–C85", "Mo81–Si54"], "bonds_to_break": ["Si54–H78"], "bonds_free_to_break_or_stay": ["Mo81–C85"]}, "outcome": "Three saddles were found on the path.", "values": [{"quantity": "barrier, from the bound molecule to the highest saddle", "eV": {"r²SCAN+rVV10": 1.09, "HSE06-D3(BJ)": 1.02, "optB88-vdW": 1.1, "rev-vdW-DF2": 1.02}, "agreement": "The slab's 4 methods with dispersion span 0.08 eV, or 7% of r²SCAN+rVV10's value."}, {"quantity": "energy of the highest saddle, from the reactants apart", "eV": {"r²SCAN+rVV10": 0.54, "HSE06-D3(BJ)": 0.35, "optB88-vdW": 0.39, "rev-vdW-DF2": 0.51}, "agreement": "The slab's 4 methods with dispersion agree on the sign, and span 0.19 eV, or 35% of r²SCAN+rVV10's value."}, {"quantity": "reaction energy with all the products on the surface, from the reactants apart", "eV": {"r²SCAN+rVV10": -0.27, "HSE06-D3(BJ)": -0.6, "optB88-vdW": -0.34, "rev-vdW-DF2": -0.21}, "agreement": "The slab's 4 methods with dispersion agree on the sign, and span 0.39 eV, or 144% of r²SCAN+rVV10's value."}], "notes": ["Where two minima follow each other on the path, the saddle between them wasn't located. They can differ in conformation or in bonding."], "states": [{"state": "saddle 2", "is": "a saddle", "energy_eV": 0.54, "lengths_Å": {"H78–C85": 2.51, "Mo81–Si54": 2.71, "Si54–H78": 2.6, "Mo81–C85": 2.42}, "angles_deg": {"Si54–H78–C85": 104, "Mo81–C85–H78": 41, "H78–Si54–Mo81": 38, "C85–Mo81–Si54": 103}, "imaginary_wavenumber_per_cm": 231, "bonded_neighbours_Å": {"Si54": "Si45 2.39, Si46 2.40, Si55 2.40, Mo81 2.71", "H78": "Mo81 1.73", "Mo81": "H78 1.73, C97 1.98, C101 1.99, C99 2.02, C86 2.25, C87 2.30, C85 2.42, C88 2.46, Si54 2.71", "C85": "H93 1.09, C86 1.42, C84 1.46, Mo81 2.42"}, "loewdin_charges_e": {"Si54": -0.05, "H78": 0.03, "Mo81": 0.53, "C85": -0.22, "mean of all atoms": 0.04}, "gap_eV": {"r²SCAN+rVV10": 1.63, "HSE06-D3(BJ)": 2.09}, "dipole_e_Å": 0.16, "other_bonds_since_the_reactants": "Mo81–C83 and Mo81–C84 parted"}, {"state": "the path's end", "is": "a minimum", "energy_eV": -0.27, "lengths_Å": {"H78–C85": 1.16, "Mo81–Si54": 2.66, "Si54–H78": 3.56, "Mo81–C85": 2.5}, "bonded_neighbours_Å": {"Si54": "Si45 2.39, Si46 2.40, Si55 2.41, Mo81 2.66", "H78": "C85 1.16, Mo81 2.00", "Mo81": "C99 1.95, C97 1.98, C101 2.00, C86 2.24, C87 2.30, C88 2.40, C85 2.50, H78 2.00, Si54 2.66", "C85": "H93 1.09, H78 1.16, C84 1.50, C86 1.50, Mo81 2.50"}, "loewdin_charges_e": {"Si54": -0.01, "H78": 0.16, "Mo81": 0.45, "C85": -0.25, "mean of all atoms": 0.04}, "gap_eV": {"r²SCAN+rVV10": 1.66, "HSE06-D3(BJ)": 2.1}, "dipole_e_Å": 0.23, "other_bonds_since_the_reactants": "H78–Mo81 formed, and Mo81–C83 and Mo81–C84 parted"}]}], "rates": {"about": "Rates are by transition-state theory, from each named method's energies on r²SCAN+rVV10's structures, with a value for each temperature. The spread is the range of the methods' logarithms. rev-vdW-DF2 and optB88-vdW are close kin, so their agreement shows little. Gases are ideal, with their translation, rigid rotation, symmetry number and spin. Calculated vibrations are r²SCAN+rVV10's harmonic ones, of the whole molecule and of the surface's light atoms that it engages. A small imaginary one counts as real, and any under 50 cm⁻¹ is raised to that. Estimated vibrations come from a rule of ours, which turns a gas's rigid motions into soft vibrations and is fitted to calculated ones, so their prefactors are only typical ones. On 919 calculated states, most of them outside that fit, it misses the free energy's thermal part by 12% on average (about 13-fold in a rate at 280 °C), and by far more with bulky ligands, so it's shifted to match a like calculated state where there is one. Every site is taken to cover 0.2 nm², to match the calculated one, to ignore its neighbours and to trap each molecule that strikes it while it's empty. Desorption follows from that by detailed balance. “At once” marks a constant over kT/h, about 10¹³ s⁻¹, where this theory fails and no spread is given. A reaction's rate is how fast an unreacted site is converted for good, if that were its only reaction. A product can fall back until its by-product leaves, or until a further step uses it up, which is assumed to take a second. Only the time that a site spends unreacted is counted, so a rate can exceed that step's. The rate includes the wait for a molecule, so it can't exceed the collisions, and methods that all reach that limit may still differ on the barrier. Tunnelling, other conformers and a weakly bound molecule's free gliding are left out, so the spread isn't the whole error. These are single steps on an ideal face, and not rates of growth.", "celsius": [150, 250, 350, 450], "gas_pressure_Pa": 10, "log10_collisions_with_a_site_per_second": [4.2, 4.1, 4.1, 4.1], "the_whole_molecule": {"vibrations": "calculated", "entropy_of_adsorption_J_per_mol_K_at_250_C_and_1_bar": -188, "desorption": {"log10_rate_constant_per_second": {"r²SCAN+rVV10": [12.4, "at once", "at once", "at once"], "rev-vdW-DF2": [12.9, "at once", "at once", "at once"], "optB88-vdW": [10.6, 12.0, 12.9, "at once"], "HSE06-D3(BJ)": [10.9, 12.3, "at once", "at once"], "ωB97M-V": [11.1, 12.4, "at once", "at once"], "spread": [2.3, null, null, null]}}, "log10_share_of_sites_taken_if_it_did_not_react": {"r²SCAN+rVV10": [-8.2, -9.3, -10.0, -10.5], "rev-vdW-DF2": [-8.7, -9.7, -10.3, -10.8], "optB88-vdW": [-6.4, -7.8, -8.8, -9.5], "HSE06-D3(BJ)": [-6.7, -8.1, -9.0, -9.7], "ωB97M-V": [-6.9, -8.3, -9.1, -9.8], "spread": [2.3, 1.9, 1.5, 1.3]}}, "reactions": [{"equation": "Mo(cht)(CO)₃ → Mo(cht)(CO)₂* + CO", "vibrations": "calculated and estimated", "over_its_transition_state_from_the_bound_molecule": {"log10_prefactor_per_second_at_250_C": 13.0, "arrhenius_activation_energy_eV_at_250_C": {"r²SCAN+rVV10": 1.57, "rev-vdW-DF2": 1.51, "optB88-vdW": 1.48, "HSE06-D3(BJ)": 1.56, "ωB97M-V": 1.61}, "log10_rate_constant_per_second": {"r²SCAN+rVV10": [-5.7, -2.1, 0.3, 2.1], "rev-vdW-DF2": [-5.0, -1.5, 0.8, 2.5], "optB88-vdW": [-4.6, -1.2, 1.1, 2.7], "HSE06-D3(BJ)": [-5.5, -2.0, 0.4, 2.2], "ωB97M-V": [-6.2, -2.5, 0.0, 1.8], "spread": [1.6, 1.3, 1.1, 0.9]}}, "log10_reverse_rate_constant_per_second": {"r²SCAN+rVV10": [5.6, 7.1, 8.0, 8.7], "rev-vdW-DF2": [6.3, 7.6, 8.5, 9.2], "optB88-vdW": [6.8, 8.0, 8.8, 9.4], "HSE06-D3(BJ)": [3.6, 5.4, 6.7, 7.6], "ωB97M-V": [1.3, 3.5, 5.1, 6.2], "spread": [5.5, 4.5, 3.7, 3.2]}, "desorption_of_its_by_product": "at once", "log10_chance_that_a_colliding_molecule_reacts_before_it_leaves": {"r²SCAN+rVV10": [-18.1, -15.6, -13.8, -12.5], "rev-vdW-DF2": [-17.8, -15.4, -13.6, -12.4], "optB88-vdW": [-15.2, -13.2, -11.8, -10.8], "HSE06-D3(BJ)": [-16.4, -14.2, -12.7, -11.5], "ωB97M-V": [-17.3, -14.9, -13.3, -12.0], "spread": [2.9, 2.4, 2.0, 1.7]}, "log10_rate_per_site_per_second_if_it_were_the_only_reaction": {"r²SCAN+rVV10": [-13.9, -11.4, -9.7, -8.4], "rev-vdW-DF2": [-13.6, -11.2, -9.5, -8.3], "optB88-vdW": [-11.0, -9.1, -7.7, -6.7], "HSE06-D3(BJ)": [-12.3, -10.1, -8.6, -7.5], "ωB97M-V": [-13.1, -10.8, -9.1, -8.0], "spread": [2.9, 2.3, 2.0, 1.7]}}, {"equation": "Si–H* + Mo(cht)(CO)₃ → Si–Mo(CO)₃(cht·H)*", "note": "By r²SCAN+rVV10 at 150 °C its product mostly falls back, so its rate rests on the assumed further step, and would be higher if that is quicker.", "vibrations": "calculated", "over_its_transition_state_from_the_bound_molecule": {"log10_prefactor_per_second_at_250_C": 12.8, "arrhenius_activation_energy_eV_at_250_C": {"r²SCAN+rVV10": 1.05, "rev-vdW-DF2": 0.98, "optB88-vdW": 1.06, "HSE06-D3(BJ)": 0.98}, "log10_rate_constant_per_second": {"r²SCAN+rVV10": [0.3, 2.7, 4.3, 5.5], "rev-vdW-DF2": [1.1, 3.4, 4.9, 6.0], "optB88-vdW": [0.2, 2.6, 4.3, 5.4], "HSE06-D3(BJ)": [1.1, 3.3, 4.9, 6.0], "spread": [0.9, 0.8, 0.6, 0.6]}}, "log10_reverse_rate_constant_per_second": {"r²SCAN+rVV10": [5.1, 6.7, 7.8, 8.6], "rev-vdW-DF2": [6.2, 7.6, 8.6, 9.3], "optB88-vdW": [5.9, 7.4, 8.4, 9.1], "HSE06-D3(BJ)": [3.4, 5.4, 6.7, 7.7], "spread": [2.8, 2.2, 1.9, 1.6]}, "log10_rate_of_first_reaching_its_product_per_site_per_second": {"r²SCAN+rVV10": [-7.9, -6.6, -5.7, -5.0], "rev-vdW-DF2": [-7.6, -6.3, -5.5, -4.8], "optB88-vdW": [-6.2, -5.2, -4.5, -4.0], "HSE06-D3(BJ)": [-5.6, -4.8, -4.1, -3.7], "spread": [2.3, 1.8, 1.6, 1.3]}, "log10_rate_per_site_per_second_if_it_were_the_only_reaction": {"r²SCAN+rVV10": [-13.0, -13.3, -13.5, -13.6], "rev-vdW-DF2": [-13.7, -13.9, -14.0, -14.1], "optB88-vdW": [-12.1, -12.6, -12.9, -13.1], "HSE06-D3(BJ)": [-9.0, -10.1, -10.8, -11.3], "spread": [4.7, 3.8, 3.2, 2.8]}}]}, "run_times": ["placing of the adsorbate's starts, by geometry alone: 4 s on 4 vCPUs (Intel Xeon).", "relaxations with a learned potential, and not DFT, 2 runs (102 atoms): 3 to 36 s each on one shared H100.", "anneals by molecular dynamics, and relaxations with a learned potential, and not DFT, 3 runs (100 to 102 atoms): 26 to 91 s each on one shared H100.", "search for poses with the learned potential PET-MAD-S 1.6.0 and D3 (102 atoms): 969 s on 16 vCPUs (AMD EPYC).", "r²SCAN+rVV10 relaxation, with the learned potential PET-MAD choosing the steps, 12 runs (80 to 102 atoms): 41 to 242 s each on 16 vCPUs (AMD EPYC, Intel Xeon).", "r²SCAN+rVV10 single point, with a search for lower electronic states, 20 runs (80 to 102 atoms): 53 to 1,102 s each on 16 vCPUs (AMD EPYC, Intel Xeon).", "r²SCAN+rVV10 relaxation of a molecule in the DFT code, with the learned potential PET-MAD choosing the steps (22 atoms): 38 s on 16 vCPUs (AMD EPYC).", "r²SCAN+rVV10 single point of a molecule in the DFT code, with a search for lower electronic states (22 atoms): 77 s on 16 vCPUs (AMD EPYC).", "search for the step's paths with the learned potential PET-MAD and D3(BJ), 2 runs (102 atoms): 949 to 2,408 s each on 32 vCPUs (AMD EPYC).", "first guesses at the step's saddles with the learned potential PET-MAD and D3(BJ), 2 runs (102 atoms): 290 to 311 s each on 16 vCPUs (AMD EPYC).", "searches for saddles and their ends with a learned potential, and not DFT, 6 runs (102 atoms): 13 to 433 s each on one shared H100.", "turning groups about their bonds, with no energies, 2 runs: 2 s each on 4 vCPUs (AMD EPYC).", "checks of the proposed structures with the learned potential PET-MAD and D3(BJ), 2 runs (102 atoms): 235 to 405 s each on 8 vCPUs (AMD EPYC, Intel Xeon).", "r²SCAN+rVV10 search for saddles and their ends in the DFT code, with the learned potential PET-MAD choosing the steps, 2 runs (102 atoms): 1,297 to 2,283 s each on 32 vCPUs (AMD EPYC).", "r²SCAN+rVV10 search for saddles and their ends in the DFT code, with the learned potential PET-MAD choosing the steps (102 atoms): 1,105 s on 16 vCPUs (AMD EPYC).", "r²SCAN+rVV10 search for saddles and their ends in the DFT code, with the learned potential PET-MAD choosing the steps, 3 runs (102 atoms): 167 to 271 s each on one H100.", "rev-vdW-DF2 single point of a molecule in the DFT code, with a search for lower electronic states (22 atoms): 23 s on 16 vCPUs (AMD EPYC).", "optB88-vdW single point of a molecule in the DFT code, with a search for lower electronic states (22 atoms): 21 s on 16 vCPUs (AMD EPYC).", "HSE06-D3(BJ) single point of a molecule in the DFT code, with a search for lower electronic states (22 atoms): 9 s on one H200.", "rev-vdW-DF2 single point, with a search for lower electronic states, 2 runs (80 to 102 atoms): 52 to 72 s each on 16 vCPUs (AMD EPYC).", "optB88-vdW single point, with a search for lower electronic states, 2 runs (80 to 102 atoms): 40 to 60 s each on 16 vCPUs (AMD EPYC).", "HSE06-D3(BJ) single point, with a search for lower electronic states (80 atoms): 13 s on one H200.", "rev-vdW-DF2 single points on 5 structures in the DFT code, with a search for lower electronic states, 2 runs (102 atoms): 466 to 977 s each on 16 vCPUs (Intel Xeon).", "optB88-vdW single points on 5 structures in the DFT code, with a search for lower electronic states, 2 runs (102 atoms): 370 to 525 s each on 16 vCPUs (AMD EPYC).", "HSE06-D3(BJ) single points on 5 structures in the DFT code, with a search for lower electronic states, 2 runs (102 atoms): 3,782 to 5,129 s each on 16 vCPUs (Intel Xeon).", "r²SCAN+rVV10 relaxation of a molecule in the DFT code, with the learned potential PET-MAD choosing the steps (2 atoms): 36 s on 8 vCPUs (Intel Xeon).", "r²SCAN+rVV10 single point of a molecule in the DFT code, with a search for lower electronic states (2 atoms): 46 s on 8 vCPUs (Intel Xeon).", "ωB97M-V single point of a molecule in the DFT code, with a search for lower electronic states (22 atoms): 19 s on one H200.", "rev-vdW-DF2 single point of a molecule in the DFT code, with a search for lower electronic states (2 atoms): 16 s on 8 vCPUs (AMD EPYC).", "optB88-vdW single point of a molecule in the DFT code, with a search for lower electronic states (2 atoms): 15 s on 8 vCPUs (AMD EPYC).", "HSE06-D3(BJ) single point of a molecule in the DFT code, with a search for lower electronic states (2 atoms): 14 s on 8 vCPUs (AMD EPYC).", "ωB97M-V single point of a molecule in the DFT code, with a search for lower electronic states (2 atoms): 74 s on 8 vCPUs (Intel Xeon).", "ωB97M-V single point, with a search for lower electronic states (80 atoms): 46 s on one H200.", "ωB97M-V single points on 5 structures in the DFT code, with a search for lower electronic states (102 atoms): 25,893 s on 16 vCPUs (Intel Xeon).", "r²SCAN+rVV10 force constants by finite differences in the DFT code, 15 runs (22 to 102 atoms): 78 to 2,378 s each on 16 vCPUs (AMD EPYC, Intel Xeon).", "HSE06-D3(BJ) single point, with a search for lower electronic states (102 atoms): 570 s on 16 vCPUs (Intel Xeon).", "ωB97M-V single point, with a search for lower electronic states (102 atoms): 4,563 s on 16 vCPUs (Intel Xeon)."]}